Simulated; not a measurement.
{"film": "fluorosilicate glass (SiOF) with 7% F", "guest": "Ge", "method": "Plane-wave PAW DFT in our DFT code, at Γ, in fixed periodic cells with one added atom of the guest. Many starts were proposed by a learned potential, and r²SCAN found every structure here, with a cutoff of 330 eV, coarse grids and a held total spin. Energies are single points at those structures, with a free spin and the program's search for lower electronic states, in r²SCAN, r²SCAN+rVV10 and PBEsol at 570 eV, and in HSE06 and DD-PBE0 at 510 eV. (The cutoffs are smooth, and the program's warnings quote their upper ends, 10% higher.) Another method may prefer another site, spin or path than r²SCAN's. DD-PBE0 is PBE0 with 1/ε∞ of exact exchange, here 0.48. A full shell with a wide gap was tested for a magnetic state only in r²SCAN. There is no spin–orbit coupling, and no thermal or zero-point term. A cell's highest filled and lowest empty Kohn–Sham levels are given where they lie at the guest, shifted for its images, which can put them outside the gap.", "cells": "The film is modelled by 5 periodic cells, with no surface, which were chosen from 12 for a low energy and a wide gap. Each was built from chosen groups, with no dangling bond, by Wooten, Winer and Weaire's bond switching on our own rough springs, at a chosen 2.1 g/cm³, so its chemistry is assumed, and a deposited film has more defects. The learned potential PET-MAD-S 1.6 then relaxed each, with or without a brief anneal, and kept whichever of 50 or more local disturbances lowered it, and r²SCAN+rVV10 relaxed it to zero stress. This record uses 3 of them.", "check_against_measurements": "We found no measured energy of solution or charge level to check these against. Ten ions' bonds in silica, two silicate glasses and As₂Se₃ were a mean of 3.7% from those in X-ray absorption, and mostly too long, which missed our mark of 3%. The measured ions have compensating charges nearby, which these lack, and six are in a glass of another composition.", "known_errors": "Cells scatter by a median 0.14 eV, and in 10 trials another seed's first search moved the stablest energy by a mean of 0.15 eV (each about 6% of a typical one), and at worst by 0.65 eV. In cells four times as large, 9 energies at charge +1 moved by a mean of 0.02 eV (about 1%), 16 at +2 by 0.10 eV (2%), and 10 at higher charges by 0.25 eV (5%), and at worst by 0.53 eV. About a tenth of charged sites have a potential that is centred away from the guest, and can be further off. VASP's r²SCAN, at the same structures, differed from 21 energies of solution by a mean of 0.04 eV (1.5%). A search twice as hard found a site over 0.1 eV lower for 16 of 81 charges, and ended that much higher for 3. Real films have rarer and deeper sites, and other defects, than a few small cells do, and their density may differ.", "film_alone": {"atoms_in_a_cell": {"Si": 36, "F": 8, "O": 68}, "density_g_per_cm3": 2.2, "r²SCAN_permittivity_at_Γ_as_a_median_of_three_cells": {"static": 3.58, "optical": 2.07}, "gap_at_Γ_eV": {"r²SCAN": 6.57, "r²SCAN+rVV10": 6.45, "PBEsol": 5.86, "HSE06": 7.68, "DD-PBE0": 10.86}}, "definitions": "An energy of solution is that of moving one atom from its own crystal (diamond-type Ge, relaxed in each semilocal method on a dense mesh), or from the vacuum, to the lowest site found in a cell. Any electrons go to or from the middle of that method's gap. A real contact sets another Fermi level, and each eV higher adds the charge × 1 eV, so a negative energy needn't mean that the metal dissolves. A charge is the whole cell's, and needn't be the guest's oxidation state. Its images are corrected by Kumagai and Oba's scheme. Charges from 0 to +3 were tried. A learned potential relaxed over 100 starts in a cell, in its voids and its bonds, and at each charge r²SCAN relaxed the lowest few and some others. The guest replaces no atom, so a slow reaction with the film could end lower. A charge has values only if r²SCAN leaves no loose electron, hole or spin in the film in at least half of the cells, though the film's own bonds may take up or give a pair of electrons. A level under 0 or over the gap lies in a band. Two of the film's atoms count as bonded up to 0.33 Å over their covalent radii's sum, unless both are Si, Ge, B or P and they share two or more N, O or C neighbours. A bond is listed as broken or made only if their distance also changes by over 0.5 Å, and a metal's contacts with metals, Si or Ge aren't listed.", "stablest_charge_at_mid-gap": {"r²SCAN": "+1", "r²SCAN+rVV10": "+1", "PBEsol": "0", "HSE06": "+1", "DD-PBE0": "+1"}, "its_mean_energy_of_solution_eV": {"from_its_crystal": {"r²SCAN": 3.02, "r²SCAN+rVV10": 2.85, "PBEsol": 2.89}, "from_the_free_atom": {"r²SCAN": -0.85, "r²SCAN+rVV10": -1.21, "PBEsol": -1.26, "HSE06": -0.95, "DD-PBE0": -1.23}}, "references'_moments_μB": {"the_free_atom": 2.0}, "mean_charge_levels_over_the_valence_edge_eV": {"r²SCAN": {"+2/+1": 2.03, "+1/0": 3.3}, "r²SCAN+rVV10": {"+2/+1": 2.02, "+1/0": 3.3}, "PBEsol": {"+2/+1": 1.97, "+1/0": 2.84}, "HSE06": {"+2/+1": 2.93, "+1/0": 4.2}, "DD-PBE0": {"+2/+1": 4.77, "+1/0": 6.3}}, "methods_agree_on": {"the_stablest_charge": false, "the_sign_from_its_crystal": true, "the_sign_from_the_free_atom": true}, "by_charge": {"0": {"mean_from_its_crystal_eV": {"r²SCAN": 3.03, "r²SCAN+rVV10": 2.93, "PBEsol": 2.89}, "mean_from_the_free_atom_eV": {"r²SCAN": -0.85, "r²SCAN+rVV10": -1.13, "PBEsol": -1.26, "HSE06": -0.6, "DD-PBE0": -0.36}, "r²SCAN_lowest_sites": {"cell 1": {"from_its_crystal_eV": 3.17, "film's_bonds_changed": {"broken": {"Si–F": 1}}, "neighbours_Å": "F 1.77, Si 2.53", "guest's_Bader_charge_e": 0.88, "cell's_moment_μB": 0, "highest_filled_level": {"over_the_film's_valence_edge_eV": 2.65, "share_on_the_guest": 0.43}, "lowest_empty_level": {"over_the_film's_valence_edge_eV": 5.21, "share_on_the_guest": 0.59}, "atoms_within_3.6_Å_of_the_guest_xyz": "F 0.78 0.52 1.50; Si 2.02 0.80 -1.30; O 1.57 -2.39 -0.23; F -0.15 -2.29 1.99; O -2.42 1.00 -1.78; O -1.54 2.77 0.00; O -0.60 -2.78 -1.66; O 3.01 -0.52 -1.39; Si 3.06 -1.72 -0.30; O 2.88 1.98 -0.56; O 1.74 1.36 -2.81"}, "cell 2": {"from_its_crystal_eV": 3.07, "film's_bonds_changed": {"broken": {"Si–O": 1}}, "neighbours_Å": "O 1.81, Si 2.48", "guest's_Bader_charge_e": 0.91, "cell's_moment_μB": 0, "highest_filled_level": {"over_the_film's_valence_edge_eV": 2.73, "share_on_the_guest": 0.42}, "lowest_empty_level": {"over_the_film's_valence_edge_eV": 5.37, "share_on_the_guest": 0.62}, "atoms_within_3.6_Å_of_the_guest_xyz": "O 1.58 -0.46 -0.76; Si 1.25 -0.33 2.12; O -1.22 -2.40 -0.37; O 2.05 1.10 2.05; Si 3.06 -0.22 -1.28; O -2.57 -0.86 -1.93; O 1.61 3.07 0.36; O 2.29 -1.61 2.08; Si -2.73 -2.03 -0.87"}, "cell 3": {"from_its_crystal_eV": 2.86, "film's_bonds_changed": {"broken": {"Si–O": 1}}, "neighbours_Å": "O 1.85, Si 2.45", "guest's_Bader_charge_e": 0.86, "cell's_moment_μB": 0, "highest_filled_level": {"over_the_film's_valence_edge_eV": 2.72, "share_on_the_guest": 0.43}, "lowest_empty_level": {"over_the_film's_valence_edge_eV": 5.28, "share_on_the_guest": 0.61}, "atoms_within_3.6_Å_of_the_guest_xyz": "O -0.23 -0.62 -1.74; Si 2.19 0.63 -0.91; O 1.26 -2.15 0.66; O 0.76 -0.87 2.84; Si -0.83 0.05 -3.06; O 2.83 -0.62 -1.77; O 3.27 0.96 0.27; O 2.08 1.91 -1.95; O -2.99 -1.45 -1.04; Si 1.51 -2.18 2.28; Si 1.01 -3.40 -0.37; O -3.34 1.17 -0.54"}}}, "+1": {"mean_from_its_crystal_eV": {"r²SCAN": 3.02, "r²SCAN+rVV10": 2.85, "PBEsol": 2.98}, "mean_from_the_free_atom_eV": {"r²SCAN": -0.85, "r²SCAN+rVV10": -1.21, "PBEsol": -1.17, "HSE06": -0.95, "DD-PBE0": -1.23}, "r²SCAN_lowest_sites": {"cell 1": {"from_its_crystal_eV": 3.0, "charge_correction_in_that_eV": 0.43, "film's_bonds_changed": "none", "neighbours_Å": "O 2.11, O 2.28", "guest's_Bader_charge_e": 0.81, "cell's_moment_μB": 1.0, "guest's_Hirshfeld_moment_μB": 0.77, "highest_filled_level": {"over_the_film's_valence_edge_eV": 2.31, "share_on_the_guest": 0.76}, "lowest_empty_level": {"over_the_film's_valence_edge_eV": 4.36, "share_on_the_guest": 0.7}, "atoms_within_3.6_Å_of_the_guest_xyz": "O -0.34 -1.89 -0.88; O -0.74 -1.02 1.90; O -2.18 1.10 1.67; O -1.78 -0.52 -2.64; O 0.92 -2.86 1.24; Si -1.50 -2.01 -2.10; Si 0.48 -3.23 -0.26; Si -2.00 -0.19 2.62; Si 0.32 -2.14 2.54; F 0.74 1.13 -3.22"}, "cell 2": {"from_its_crystal_eV": 3.05, "charge_correction_in_that_eV": 0.46, "film's_bonds_changed": "none", "neighbours_Å": "O 2.19, O 2.20", "guest's_Bader_charge_e": 0.82, "cell's_moment_μB": 1.0, "guest's_Hirshfeld_moment_μB": 0.74, "highest_filled_level": {"over_the_film's_valence_edge_eV": 2.37, "share_on_the_guest": 0.72}, "lowest_empty_level": {"over_the_film's_valence_edge_eV": 4.41, "share_on_the_guest": 0.67}, "atoms_within_3.6_Å_of_the_guest_xyz": "O -2.17 -0.26 0.15; O -0.48 1.80 1.17; O -0.28 -2.99 -0.33; Si -2.38 -0.92 1.68; O -1.65 0.10 2.70; Si -0.20 3.16 0.28; F 1.32 -1.67 2.56; O -1.10 2.97 -1.04; Si -1.46 1.69 2.54; O -0.57 -0.10 -3.40; O -1.78 -2.39 1.74; Si -3.33 0.49 -0.84; O 1.36 3.20 -0.14; O 0.70 -2.23 -2.66"}, "cell 3": {"from_its_crystal_eV": 3.02, "charge_correction_in_that_eV": 0.42, "film's_bonds_changed": "none", "neighbours_Å": "O 2.17, O 2.25", "guest's_Bader_charge_e": 0.8, "cell's_moment_μB": 1.0, "guest's_Hirshfeld_moment_μB": 0.8, "highest_filled_level": {"over_the_film's_valence_edge_eV": 2.22, "share_on_the_guest": 0.79}, "lowest_empty_level": {"over_the_film's_valence_edge_eV": 3.97, "share_on_the_guest": 0.66}, "atoms_within_3.6_Å_of_the_guest_xyz": "O 1.78 -0.46 -1.16; O 1.56 1.62 0.08; Si 2.64 0.94 -0.98; O -2.43 -1.87 -0.13; F -1.07 -2.10 -2.24; O -2.57 -0.54 2.05; O -1.06 1.53 2.85; O -0.12 3.26 1.15; Si 2.27 -1.95 -1.79; Si 1.43 3.08 0.86; O 1.71 -3.05 -0.79"}}}, "+2": {"mean_from_its_crystal_eV": {"r²SCAN": 4.28, "r²SCAN+rVV10": 4.05, "PBEsol": 3.94}, "mean_from_the_free_atom_eV": {"r²SCAN": 0.4, "r²SCAN+rVV10": 0.0, "PBEsol": -0.21, "HSE06": -0.04, "DD-PBE0": -0.58}, "r²SCAN_lowest_sites": {"cell 1": {"from_its_crystal_eV": 4.23, "charge_correction_in_that_eV": 1.69, "film's_bonds_changed": "none", "neighbours_Å": "O 2.12, O 2.21, O 2.26", "guest's_Bader_charge_e": 1.51, "cell's_moment_μB": 0, "lowest_empty_level": {"over_the_film's_valence_edge_eV": 2.79, "share_on_the_guest": 0.61}, "atoms_within_3.6_Å_of_the_guest_xyz": "O -0.99 -1.42 1.22; O -1.71 1.40 -0.14; O 0.98 -2.04 -0.13; F 1.03 0.42 2.20; O -1.64 -0.46 -1.79; Si -0.16 -2.84 0.78; Si -2.25 1.08 -1.68; Si 2.66 -2.04 -0.31; O 2.95 -0.91 -1.41; Si -2.00 -1.30 2.58; Si -2.20 2.63 0.91; F 1.74 1.98 -2.38"}, "cell 2": {"from_its_crystal_eV": 4.33, "charge_correction_in_that_eV": 1.82, "film's_bonds_changed": "none", "neighbours_Å": "O 2.10, O 2.10, O 2.19", "guest's_Bader_charge_e": 1.47, "cell's_moment_μB": 0, "lowest_empty_level": {"over_the_film's_valence_edge_eV": 3.01, "share_on_the_guest": 0.6}, "atoms_within_3.6_Å_of_the_guest_xyz": "O -1.91 0.23 0.83; O -0.17 -2.08 0.26; O -0.46 0.28 -2.12; O 1.02 -1.77 -1.95; Si 0.75 -2.94 -0.90; Si 0.35 -0.84 -3.09; F -2.24 -1.69 -1.59; Si -2.11 -0.28 2.46; O -0.22 2.52 2.08; O -2.63 1.43 -1.45; Si -3.19 1.07 -0.01; Si -1.24 -2.84 1.35; O -1.46 -1.74 2.51; Si -1.57 1.47 -2.65; O -0.75 3.42 -0.25"}, "cell 3": {"from_its_crystal_eV": 4.28, "charge_correction_in_that_eV": 1.59, "film's_bonds_changed": {"broken": {"Si–O": 1}, "made": {"Si–F": 1}}, "neighbours_Å": "O 1.76, O 2.16, O 2.28", "guest's_Bader_charge_e": 1.44, "cell's_moment_μB": 0, "lowest_empty_level": {"over_the_film's_valence_edge_eV": 3.51, "share_on_the_guest": 0.61}, "atoms_within_3.6_Å_of_the_guest_xyz": "O 1.11 -0.22 1.35; O 1.11 1.75 -0.62; O 1.42 -0.35 -1.75; Si 2.22 1.09 -1.68; O -3.01 -0.29 1.34; O -1.64 1.78 2.32; Si 2.37 -0.10 2.37; Si 0.99 3.21 0.16; O -0.10 -3.35 0.44; O -0.55 3.35 0.56; Si 1.84 -1.77 -2.52; O -3.12 -1.53 -0.92"}}}}, "charges_with_no_value": {"+3": "In r²SCAN a hole lies in the film, or in a new bond between its anions, in most or all of the cells."}, "doubts": ["Some of these results are doubtful; see the notes after them."], "notes_on_the_results": {"doubts": ["No lower charge than the stablest was tried."]}, "run_times": ["the guest's starting places, by geometry alone, 3 runs: 11 to 22 s each on 4 vCPUs (AMD EPYC, Intel Xeon).", "relaxations with a learned potential, and not DFT, 24 runs (113 atoms): 5 to 29 s each on one shared H100.", "relaxations at each charge, in r²SCAN at the searches' cutoff, in our DFT code, 3 runs (113 atoms): 2,727 to 3,391 s each on 8 vCPUs (AMD EPYC 9755).", "single points in r²SCAN, then r²SCAN+rVV10, then PBEsol, with the search for lower states, in our DFT code, 12 runs (112 to 113 atoms): 63 to 392 s each on 8 vCPUs (AMD EPYC, Intel Xeon).", "single points in HSE06, then DD-PBE0, with the search for lower states, in our DFT code, 3 runs (112 atoms): 13 to 17 s each on one H200.", "single points in HSE06, then DD-PBE0, with the search for lower states, in our DFT code, 9 runs (113 atoms): 23 to 37 s each on one H100.", "relaxations of the film with the guest taken out, in r²SCAN at the searches' cutoff, in our DFT code, 3 runs (112 atoms): 234 to 340 s each on 4 vCPUs (AMD EPYC).", "the free atom in r²SCAN, in our DFT code (1 atoms): 193 s on 8 vCPUs (AMD EPYC).", "the free atom in r²SCAN+rVV10, in our DFT code (1 atoms): 156 s on 8 vCPUs (AMD EPYC).", "the free atom in PBEsol, in our DFT code (1 atoms): 48 s on 8 vCPUs (AMD EPYC).", "the free atom in HSE06, in our DFT code (1 atoms): 116 s on 8 vCPUs (AMD EPYC).", "the free atom in DD-PBE0, in our DFT code (1 atoms): 343 s on 8 vCPUs (Intel Xeon).", "the guest's own crystal, relaxed in r²SCAN, in our DFT code (2 atoms): 9 s on 8 vCPUs (AMD EPYC).", "the guest's own crystal, relaxed in r²SCAN+rVV10, in our DFT code (2 atoms): 16 s on 8 vCPUs (AMD EPYC).", "the guest's own crystal, relaxed in PBEsol, in our DFT code (2 atoms): 8 s on 8 vCPUs (AMD EPYC)."]}